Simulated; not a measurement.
{"formula": "Cs2AgGdBr6", "space_group": "Fm-3m", "property": "refractive index and optical absorption", "method": {"name": "r²SCAN+rVV10 by independent particles, moved to HSE06's gap, without excitons, local fields, phonons or spin–orbit coupling", "program": "dft", "known_error": "We have no test on magnets, and in our tests on 54 other crystals with direct gaps over 1.2 eV, it missed the refractive index measured below the gap by 3% on average."}, "notes": ["In a magnet one shift for all transitions is crude, and those within an ion's own shell, which colour many such crystals, are missing. r²SCAN+rVV10 misplaces the f levels of Gd, so the transitions from or to them are unreliable.", "The onsets rest on HSE06's gap, which is too narrow in such halides, and leave out excitons, which lower a real edge and so take back part of that error. In our tests on five, that gap lay from 1.5 eV under the measured edge of absorption to 0.3 above it.", "The remaining notes are on the crystal's structure and ground state.", "The gap of a halide in r²SCAN+rVV10 is typically 25 to 35% too narrow, by our tests.", "r²SCAN+rVV10 can choose the wrong magnetic order, or give one to a crystal that really has none."], "caution": "The crystal's structure or ground state is in some doubt; see the notes after the results.", "structure": {"cell": {"a": 11.203}, "sites": [["Cs", "8c", 0.25, 0.25, 0.25], ["Ag", "4a", 0, 0, 0], ["Gd", "4b", 0.5, 0.5, 0.5], ["Br", "24e", 0.2505, 0, 0]], "relaxed_in": "r²SCAN+rVV10", "starting_structure": "a guess, made by putting other elements into another crystal's structure, and relaxing or resizing it with learned potentials"}, "values": {"refractive_index_at_long_wavelengths": 1.78, "electronic_permittivity": 3.17, "refractive_index_at_589_nm": 1.81, "abbe_number": 38, "onset_of_direct_absorption_at_1_per_μm_eV": 4.97, "onset_above_band_gap_eV": 0.43, "onset_of_direct_absorption_at_10_per_μm_eV": 5.79, "direct_absorption_at_589_nm_per_μm": 0, "efficiency_of_an_ideal_solar_cell_0.5_μm_thick_by_direct_absorption_percent": 0.0}, "ground_state": {"method": "r²SCAN+rVV10", "program": "dft", "energy_above_hull_meV_per_atom": 0, "magnetic_order": "ferromagnetic", "kind_of_order_is_decided_in_this_method": false}, "notes_on_the_results": {"notes": ["Every transition is moved up by 1.86 eV, which makes the least direct gap 4.78 eV, as in HSE06. The band gap in HSE06 is 4.54 eV, and without phonons nothing is absorbed between the two.", "The transition across r²SCAN+rVV10's least direct gap, at L, is forbidden or nearly so: its Kane energy 2|p|²/m is under 0.01 eV. The first transition at that point whose mean Kane energy is 1 eV or more lies 0.97 eV higher.", "Up to 12 eV, the mean ε₂, smoothed by 0.1 eV, has peaks of 0.90 at 5.9 eV, 4.0 at 7.1 eV, 4.9 at 7.9 eV and 4.5 at 9.3 eV.", "The remaining notes are on the crystal's structure and ground state.", "The magnetic order is undecided, since the lowest states are too close to rank with confidence. The spins lie 7.9 Å or more apart and hardly couple, so they would be paramagnetic at all but the lowest temperatures."]}, "run_times": {"this_property": ["HSE06 single point with band energies (10 atoms, 3×3×3 k-mesh, bands at 3 k-points, spin-polarised): 61 s on 16 vCPUs (Intel Xeon).", "r²SCAN+rVV10 single point with independent-particle optics (10 atoms, 128 k-points, 125 bands, k·p interpolation between the k-points, spin-polarised): 94 s on 4 vCPUs (Intel Xeon).", "r²SCAN+rVV10 single point with independent-particle optics (10 atoms, 128 k-points, 1 k-point for the optics, 37 empty bands, spin-polarised): 95 s on 4 vCPUs (Intel Xeon).", "Together these used 29 vCPU-minutes."]}}